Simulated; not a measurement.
{"formula": "K2TlPuCl6", "space_group": "P2_1/c", "property": "relaxed structure and formation energy", "method": {"name": "r²SCAN+U (U = 1 eV on Pu)", "program": "dft", "known_error": "On 18 oxides and halides of Np and Pu in our tests, each left out of the fit of its elements' energies, it missed measured formation enthalpies by 0.04 eV per atom on average, but, partly against estimated enthalpies, it put some halides 0.05 to 0.27 too low."}, "notes": ["A learned potential took the relaxation's first steps, and DFT finished it. No distortion of lower symmetry was looked for, except any that an order of spins or orbitals brings, so the crystal may be unstable against one.", "The values with spin–orbit coupling rest on a further run, with no atom moved and the spins started along c. All the others leave it out.", "The hull is built from a list of measured and predicted phases of these elements, in the same method. Most of those were relaxed by a learned potential and then loosely by DFT, which in a few left the potential's cell as it was.", "The energies of the metals with a U, and of O₂, F₂ and Cl₂, each have a shift that is fitted to measured formation enthalpies.", "The density takes Pu's mass number as 244.", "A label such as Cl1 counts that element's sites, in the structure's order.", "The formation energy is relative to bcc K, hcp Tl, Pu's fitted energy and Cl₂'s fitted energy.", "Our list of phases has no other structure of this formula, so none was compared.", "The moments on plutonium are the spins alone, without the orbital moment, which opposes the spin and is usually as large or larger. The real moments on plutonium, and their order, may be quite different, or they may vanish. With five 5f electrons plutonium's real moment is about 1 μB at most, and with six it is zero, so a larger spin here doesn't mean a larger real moment.", "Plutonium has no stable isotope, so this crystal is radioactive.", "The formation energy isn't corrected for spin–orbit coupling.", "In our tests on NpO₂ and PuO₂, the gap in r²SCAN+U was 0.9 to 1.4 eV too narrow (against the measured gaps in McCleskey et al., J. Appl. Phys. 113, 013515, 2013).", "With spin–orbit coupling a gap in r²SCAN+U is usually too narrow, so it needn't be nearer the real one than the gap without.", "r²SCAN+U can choose the wrong magnetic order, or give one to a crystal that really has none."], "caution": "Some of these results are doubtful; see the notes after them.", "values": {"formation_energy_eV_per_atom": -2.125, "energy_above_hull_meV_per_atom": 31, "band_gap_eV": 2.04, "gap_is_direct": true, "least_direct_gap_eV": 2.04, "density_g_per_cm3": 3.77, "volume_Å3_per_atom": 32.56, "magnetic_order": "ferromagnetic", "kind_of_order_is_decided_in_this_method": false, "net_moment_μB_per_formula_unit": 5.0, "band_gap_with_spin_orbit_eV": 1.8, "dimensions_of_bonding": 3, "is_polar": false, "nearest_neighbours_Å": {"Pu–Cl": 2.72, "Tl–Cl": 3.12, "K–Cl": 3.14}, "neighbours": {"K": "7 Cl at 3.14 to 3.55 Å", "Tl": "6 Cl (2 at 3.12 and 4 at 3.20 Å) [TlCl₆ octahedron, angles 79 to 101°]", "Pu": "6 Cl (4 at 2.72 and 2 at 2.76 Å) [PuCl₆ octahedron]", "Cl1": "1 Pu at 2.72 Å, 1 Tl at 3.12 Å and 3 K (1 at 3.15, 1 at 3.53 and 1 at 3.55 Å)", "Cl2": "1 Pu at 2.76 Å, 1 Tl at 3.20 Å and 2 K at 3.20 and 3.29 Å", "Cl3": "1 Pu at 2.72 Å, 2 K at 3.14 and 3.15 Å and 1 Tl at 3.20 Å"}, "lowest_mixture_of_other_formulas": [{"formula": "K2PuCl5", "space_group": "Pnma", "share_of_atoms": 0.8, "formation_energy_eV_per_atom": -2.403, "structure_is_from": "the Materials Project"}, {"formula": "TlCl", "space_group": "Cmcm", "share_of_atoms": 0.2, "formation_energy_eV_per_atom": -1.166, "structure_is_from": "the Materials Project"}], "energy_above_that_mixture_meV_per_atom": 31}, "structure": {"cell": {"a": 7.506, "b": 8.13, "c": 12.643, "beta": 122.44}, "sites": [["K", "4e", 0.2041, 0.0798, 0.7366], ["Tl", "2a", 0, 0, 0], ["Pu", "2d", 0.5, 0, 0.5], ["Cl", "4e", 0.1494, 0.1707, 0.4459], ["Cl", "4e", 0.2492, 0.7222, 0.4119], ["Cl", "4e", 0.4156, 0.0745, 0.2673]], "relaxed_in": "r²SCAN+U (U = 1 eV on Pu)", "before_relaxation": {"source": "a calculated one from the Alexandria database", "space_group": "P2_1/c", "cell": {"a": 7.588, "b": 8.128, "c": 13.264, "beta": 124.23}, "sites": [["K", "4e", 0.2175, 0.0759, 0.748], ["Tl", "2a", 0, 0, 0], ["Pu", "2d", 0.5, 0, 0.5], ["Cl", "4e", 0.1477, 0.1794, 0.4326], ["Cl", "4e", 0.2571, 0.7204, 0.4222], ["Cl", "4e", 0.4131, 0.0659, 0.2739]]}}, "notes_on_the_results": {"notes": ["Through its 6 Cl, Tl shares corners with 6 Pu. Through its 6 Cl, Pu shares corners with 6 Tl. That count leaves out K.", "The magnetic order is undecided, since the lowest states are too close to rank with confidence. The spins lie 7.5 Å or more apart and hardly couple, so they would be paramagnetic at all but the lowest temperatures.", "Occupations of the f shells' natural orbitals, out of 1 for each spin, with U = 1 eV on Pu: Pu, majority 1.00, 0.99 × 4, 0.07 × 2 and minority 0.04 × 2, 0.03, 0.02, 0.01 × 2, 0.00. These 5f orbitals are found without spin–orbit coupling, which would mix them, so the real states are combinations of them.", "The electrons with a U may settle in several states, and this is the lowest that a search found in this cell.", "The band gap is direct, at the zone-boundary point k = (0.5, 0.5, −0.5). Both edges of the gap belong to the majority spin. The valence bands are as high at Γ, to within 0.01 eV. Here k is in the reciprocal axes of the conventional cell."]}, "run_times": {"relaxation_and_ground_state": ["The learned potential PET-OMat, first guess at the structure, which DFT may not use (20 atoms): 12 s on 4 vCPUs (AMD EPYC).", "r²SCAN+U single point, 8 runs (20 atoms, spin-polarised): from 74 s (12 k-points, light settings) to 4.2 min (18 k-points) on 4 vCPUs (Intel Xeon), summing to 17 min.", "r²SCAN+U single point, 5 runs (spin-polarised, light settings): from 24 s (20 atoms, 12 k-points) to 68 s (40 atoms, 9 k-points) on 16 vCPUs (Intel Xeon), summing to 4.1 min.", "r²SCAN+U search for the lowest filling of the orbitals, 2 runs (20 atoms, 4 k-points, spin-polarised, light settings): 92 s to 6.6 min each on 4 vCPUs (Intel Xeon).", "r²SCAN+U relaxation, 3 runs (20 atoms, spin-polarised): from 3.6 min (60 k-points, 2 steps) to 7.8 min (18 k-points, 15 steps) on 16 vCPUs (Intel Xeon), summing to 17 min.", "r²SCAN+U single point with band energies, 3 runs (20 atoms, spin-polarised): from 40 s (12 k-points, bands at 13 k-points) to 2.9 min (60 k-points, bands at 70 k-points) on 16 vCPUs (Intel Xeon), summing to 5.9 min.", "r²SCAN+U+SOC single point with band energies, 2 runs (20 atoms, 12 k-points): 4.0 min (bands at 13 k-points) and 14 min (with a search for the band edges over many further k-points) on 16 vCPUs.", "Together these used 14 vCPU-hours."]}}